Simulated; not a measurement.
{"formula": "ZrIr", "space_group": "P2_1/m", "property": "relaxed structure and formation energy", "method": {"name": "r²SCAN", "program": "our DFT code", "known_error": "On alloys and other crystals with few anions or none in our tests, it missed measured formation enthalpies by 0.05 eV per atom and volumes by 1.5% on average. Its competing phases and elements may have used any of our builds. Put on one zero, their energies agreed within 0.13 meV per atom in nine of ten, but about one magnetic run in fifty ended in another state."}, "notes": ["A learned potential took the relaxation's first steps, and DFT finished it. No distortion of lower symmetry was looked for, except any that an order of spins or orbitals brings, so the crystal may be unstable against one.", "The values with spin–orbit coupling rest on a further run, with no atom moved. All the others leave it out. In our tests on six compounds, our DFT code and VASP differed by 0.01 eV per atom on average in the coupling's effect on the formation energy.", "The hull is built from a list of measured and predicted phases of these elements, in the same method. Most of those were relaxed by a learned potential and then loosely by DFT, which in a few left the potential's cell as it was.", "In our tests the cohesive energies of 22 transition metals missed by 0.4 eV per atom on average, and a compound carries its elements' errors in proportion.", "The states at the Fermi level are averaged over about 0.1 eV.", "The formation energy is relative to ω-Zr (lower in r²SCAN than its usual form) and fcc Ir."], "values": {"formation_energy_eV_per_atom": -0.943, "energy_above_hull_meV_per_atom": 30, "cohesive_energy_eV_per_atom": 7.35, "band_gap_eV": 0.0, "states_at_fermi_level_per_eV_per_atom": 0.54, "unenhanced_sommerfeld_coefficient_mJ_per_K2_per_mol_of_atoms": 1.28, "density_g_per_cm3": 12.99, "volume_Å3_per_atom": 18.11, "magnetic_order": "none", "formation_energy_with_spin_orbit_eV_per_atom": -0.932, "band_gap_with_spin_orbit_eV": 0.0, "states_at_fermi_level_with_spin_orbit_per_eV_per_atom": 0.51, "dimensions_of_bonding": 3, "is_polar": false, "nearest_neighbours_Å": {"Zr–Ir": 2.74}, "neighbours": {"Zr": "7 Ir at 2.74 to 2.88 Å and 4 Zr (2 at 3.15 and 2 at 3.38 Å)", "Ir": "7 Zr at 2.74 to 2.88 Å and 4 Ir (2 at 2.96 and 2 at 3.15 Å)"}, "lowest_mixture_of_other_formulas": [{"formula": "Zr3Ir2", "space_group": "I4/mcm", "share_of_atoms": 0.625, "formation_energy_eV_per_atom": -0.84, "structure_is_by_analogy": true}, {"formula": "ZrIr2", "space_group": "I4_1/amd", "share_of_atoms": 0.375, "formation_energy_eV_per_atom": -0.863, "structure_is_from": "Alexandria"}], "energy_above_that_mixture_meV_per_atom": -94}, "measured": ["Measured on ZrIr (Pm-3m): volume 18.26 Å³/atom (diffraction)."], "structure": {"cell": {"a": 3.147, "b": 4.52, "c": 5.218, "beta": 102.51}, "sites": [["Zr", "2e", 0.1088, 0.25, 0.2817], ["Ir", "2e", 0.4292, 0.25, 0.8127]], "relaxed_in": "r²SCAN", "before_relaxation": {"source": "a calculated one from the Alexandria database", "space_group": "P2_1/m", "cell": {"a": 3.194, "b": 4.512, "c": 5.283, "beta": 103.8}, "sites": [["Zr", "2e", 0.1189, 0.25, 0.2848], ["Ir", "2e", 0.4245, 0.25, 0.8152]]}}, "notes_on_the_results": {"notes": ["The crystal lies 30 meV per atom above another structure of this formula, one from the Materials Project in space group Cmcm. That structure has a formation energy of −0.972 eV per atom and 18.3 Å³ per atom, and is listed with 8 atoms in its primitive cell. On its own mesh of k-points, that structure's gap is zero in r²SCAN.", "No lower state came from starting with parallel or opposed spins."]}, "run_times": {"relaxation_and_ground_state": ["The learned potential PET-MAD, first guess at the structure, which DFT may not use (4 atoms): 12 s on 4 vCPUs (AMD EPYC).", "Our DFT code, r²SCAN single point, 12 runs: from 9 s (4 atoms, 440 k-points, light settings) to 40 s (8 atoms, 240 k-points, spin-polarised, light settings) on 4 vCPUs (Intel Xeon), summing to 4.2 min.", "Our DFT code, r²SCAN relaxation (4 atoms, 480 k-points, 8 steps): 37 s on 4 vCPUs (Intel Xeon).", "Our DFT code, r²SCAN relaxation (4 atoms, 2,940 k-points, 8 steps): 18 s on 16 vCPUs (AMD EPYC).", "Our DFT code, r²SCAN single point with band energies (4 atoms, 600 k-points, bands at 816 k-points): 9 s on 16 vCPUs (Intel Xeon).", "Our DFT code, r²SCAN single point with density of states (4 atoms, 1,862 k-points): 12 s on 16 vCPUs (Intel Xeon).", "Our DFT code, r²SCAN+SOC single point with density of states (4 atoms, 1,862 k-points): 38 s on 16 vCPUs (Intel Xeon).", "Together these used 41 vCPU-minutes."]}}